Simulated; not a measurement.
{"formula": "NdVO4", "space_group": "I4_1/amd", "property": "the gap in a hybrid whose share of exact exchange follows the crystal's screening", "method": {"name": "a dielectric-dependent hybrid, starting from the crystal as relaxed in r²SCAN", "program": "dft", "run_in": "DD-r²SCANH", "in_general": "DD-r²SCANH is r²SCAN with a share 1/ε∞ of exact exchange at every range. Elements beyond Ni bring spin–orbit coupling, except beside some lanthanides. Zero-point motion, narrowing wide gaps by up to 1 eV, is omitted. Allowing for both, over 39 solids (Riemelmoser et al., 2026, Nat. Commun. 17, 8323) its mean error was 0.1 eV for gaps under 4.5 eV and 0.4 above. HSE06 rivals it only below 2 eV. The DFT code gives the permittivity and the levels, and our own scripts find the band edges among them.", "caveats": ["This hybrid has no fitted number, but its authors chose r²SCAN as its base by agreement with measured band gaps, and this crystal may have been among those compared.", "Our PAW files hold the 4f electrons of Nd in the core, as those of a trivalent ion, so its 4f moments and levels are left out unless a method treats that shell by name."]}, "notes": ["The DFT code calculated the crystal as relaxed in r²SCAN, with no atom moved, in the dielectric-dependent hybrid DD-r²SCANH, which here is r²SCAN with 25.6% exact exchange at every range.", "The 4f electrons of Nd are held in the core, so this is the gap between the other bands, and any 4f level inside it is missed. The hybrid's stated error wasn't measured on such crystals.", "The DFT code can't include spin–orbit coupling with that core."], "values": {"band_gap_by_DD-r²SCANH_in_eV": 5.63, "excess_of_the_least_direct_gap_over_the_band_gap_by_DD-r²SCANH_in_eV": 0, "electronic_permittivity_by_r²SCAN": 3.91}, "structure": {"origin_choice": 2, "cell": {"a": 7.362, "c": 6.437}, "sites": [["Nd", "4a", 0, 0.75, 0.125], ["V", "4b", 0, 0.25, 0.375], ["O", "16h", 0, 0.0708, 0.2062]], "relaxed_in": "r²SCAN", "starting_structure": "a measured one from the Crystallography Open Database"}, "notes_on_the_results": {"notes": ["That share is the inverse of the electronic permittivity, which by perturbation theory in r²SCAN is 3.91, the mean of the principal values 3.64, 3.64 and 4.45.", "Band gap in DD-r²SCANH, without spin–orbit coupling: 5.63 eV, direct, at Γ."]}, "run_times": {"this_calculation": ["r²SCAN DFPT permittivity and Born charges with their ground state (12 atoms, 45 k-points): 95 s on 4 vCPUs (AMD EPYC).", "r²SCAN-based global hybrid single point with band energies (12 atoms, 3×3×3 k-mesh, bands at 5 k-points): 23 s on 16 vCPUs (AMD EPYC).", "Together these used 12 vCPU-minutes."]}}